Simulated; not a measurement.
{"formula": "Nb3Ru3Ir2", "space_group": "Pmmm", "property": "Bader charges", "method": {"name": "r²SCAN, with Bader's analysis of the density", "program": "our DFT code", "known_error": "In our tests on over 100 crystals, our DFT code's and VASP's mean charges of an element differed by 0.01 e in the median, and by about 0.3 e at most, in perchlorates, where our DFT code's match a calculation with all the electrons."}, "notes": ["Sites are numbered by element in the order of the structure's list, and are given only where an element's atoms differ by 0.05 e or more.", "A Bader charge is not an oxidation state: in a salt it's usually smaller, and in an alloy it also counts how the atoms share the space.", "Our own script averages the atoms' charges, and gives any maximum of the density on a bond between two like atoms of a non-metal or metalloid to those atoms.", "Electrons between the atoms, as in an electride, count as an atom's unless the density has a maximum there.", "The values leave out spin–orbit coupling."], "structure": {"cell": {"a": 3.786, "b": 3.948, "c": 8.191}, "sites": [["Nb", "1a", 0, 0, 0], ["Nb", "2r", 0, 0.5, 0.2767], ["Ru", "1c", 0, 0, 0.5], ["Ru", "1f", 0.5, 0.5, 0], ["Ru", "1h", 0.5, 0.5, 0.5], ["Ir", "2s", 0.5, 0, 0.2558]], "relaxed_in": "r²SCAN", "starting_structure": "a calculated one from the Alexandria database"}, "values": {"mean_charges_e": {"Nb": 1.34, "Ru": -0.49, "Ir": -1.26}, "charges_of_unlike_sites_e": {"Nb1": 1.28, "Nb2": 1.37, "Ru1": -0.31, "Ru2": -0.78, "Ru3": -0.39}, "mean_basin_volumes_Å3": {"Nb": 12.5, "Ru": 15.7, "Ir": 19.0}}, "ground_state": {"method": "r²SCAN", "program": "our DFT code", "energy_above_hull_meV_per_atom": 41, "magnetic_order": "none"}, "run_times": {"this_property": ["Our DFT code, r²SCAN single point with Bader charges (8 atoms, 720 k-points): 32 s on 4 vCPUs (AMD EPYC)."]}}